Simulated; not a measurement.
{"formula": "MgSiAs2", "space_group": "I-42d", "property": "point defect", "of": {"defect": "As on Si's site"}, "method": {"name": "HSE06 supercell at one k-point, with the atoms held where r²SCAN left them after a search in PBEsol, and corrected for its size", "program": "VASP 6.6.1, with our DFT code for the band gap and the permittivities, and pydefect 0.10.1 for the correction", "known_error": "This sort of defect wasn't checked systematically, but donors' levels deeper than 0.1 eV were 0.3 eV from measured ones on average, and anion vacancies' 0.5 eV."}, "notes": ["Charges from +1 to −3 were calculated, in a supercell of 48 atoms whose images lie 10.8 Å apart. There, at one k-point, VASP relaxed 19 defect structures with PBEsol, and then, with r²SCAN, the best at each charge that the defect held. A relaxation stops, often at its first step in the second functional, once it is predicted to gain under 4 meV more in the first or 8 meV in the second, and that gain is counted. One that runs out of steps may have up to 50 meV left. The size correction (after Kumagai and Oba) uses a static permittivity of 10.7 to 11.0 by axis.", "Only the nearest neighbours are listed, so longer bonds may be left out.", "The remaining notes are on the crystal's structure and ground state.", "The gap in r²SCAN is typically 20 to 30% too narrow, by our tests."], "values": {"host_band_gap_eV": 1.81, "stable_charges": [1, 0, -1], "transition_levels": [{"charges": "+1/0", "above_valence_band_eV": 1.33, "below_conduction_band_eV": 0.48}, {"charges": "0/-1", "above_valence_band_eV": 1.65, "below_conduction_band_eV": 0.15}]}, "structure": {"cell": {"a": 5.917, "c": 10.686}, "sites": [["Mg", "4a", 0, 0, 0], ["Si", "4b", 0, 0, 0.5], ["As", "8d", 0.2865, 0.25, 0.125]], "relaxed_in": "r²SCAN", "starting_structure": "a calculated one from the Materials Project"}, "ground_state": {"method": "r²SCAN", "program": "our DFT code", "energy_above_hull_meV_per_atom": 0, "magnetic_order": "none"}, "notes_on_the_results": {"notes": ["VASP then ran HSE06 on four of the defect's structures and on the perfect cell, with the atoms held. Those are the states that were stable in r²SCAN or might become so, and the hybrid hasn't tested any other charge. The valence-band top is the perfect cell's highest level, moved by r²SCAN's step from its k-point to the true top, and the gap of 1.8 eV is HSE06's by our DFT code.", "As the Fermi level rises through the gap, the defect's charge goes from +1 to 0, then −1. (+1/0) lies 1.33 eV above the valence-band top and 0.48 eV below the conduction-band bottom. (0/−1) lies 1.65 eV above the valence-band top and 0.15 eV below the conduction-band bottom.", "Counting from the valence-band top, the study from r²SCAN's energies, in the same gap, has (+1/0) at 1.19 eV; (0/−1) at 1.62 eV.", "At a charge of +1, it has 4 As at 2.45 Å, where Si had 4 As at 2.36 Å. At a charge of 0, with one unpaired electron and 79% of the atoms' spin on five As, it has 4 As at 2.51 Å, where Si had 4 As at 2.36 Å. At a charge of −1, it has 3 As at 2.44 Å and 1 Mg at 2.92 Å, where Si had 4 As at 2.36 Å, and lies 1.4 Å off the site."]}, "run_times": {"this_property": ["Our DFT code, r²SCAN single point (8 atoms, 75 k-points): 7 s on 4 vCPUs (Intel Xeon).", "Our DFT code, HSE06 single point with band energies (8 atoms, 75 k-points, bands at 3 k-points): 53 s on 16 vCPUs (Intel Xeon).", "Our DFT code, r²SCAN single point with band energies (8 atoms, 5×5×5 k-mesh, bands at 4 k-points): 11 s on 4 vCPUs (Intel Xeon).", "Our DFT code, r²SCAN DFPT Γ-point phonons, permittivity and Born charges with their ground state (8 atoms, 75 k-points, 144-point k-mesh for the field's response in a reduced basis): 3.8 min on 16 vCPUs (Intel Xeon).", "pydefect, finite-size charge corrections, 27 runs: 2 to 4 s each on 4 vCPUs, summing to 72 s.", "Its runs, timed or not, include those on the perfect crystal, and the semilocal search for the defect's structures."]}}